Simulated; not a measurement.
{"formula": "NiGaO3", "space_group": "P-1", "property": "Bader charges", "method": {"name": "r²SCAN+U (U = 2.4 eV on Ni), with Bader's analysis of the density", "program": "our DFT code", "known_error": "In our tests on over 100 crystals, our DFT code's and VASP's mean charges of an element differed by 0.01 e in the median, and by about 0.3 e at most, in perchlorates, where our DFT code's match a calculation with all the electrons."}, "notes": ["Sites are numbered by element in the order of the structure's list, and are given only where an element's atoms differ by 0.05 e or more.", "A Bader charge is not an oxidation state: in a salt it's usually smaller, and in an alloy it also counts how the atoms share the space.", "Our own script averages the atoms' charges, and gives any maximum of the density on a bond between two like atoms of a non-metal or metalloid to those atoms.", "The remaining notes are on the crystal's structure and ground state.", "In our tests on oxides, the gap in r²SCAN with a U missed measured ones by 0.5 eV on average, and was about as often too wide as too narrow.", "r²SCAN+U can choose the wrong magnetic order, or give one to a crystal that really has none."], "values": {"mean_charges_e": {"Ni": 1.48, "Ga": 1.99, "O": -1.16}, "charges_of_unlike_sites_e": {"O1": -1.13, "O2": -1.16, "O3": -1.18}, "mean_basin_volumes_Å3": {"Ni": 7.6, "Ga": 7.1, "O": 10.8}}, "structure": {"cell": {"a": 4.871, "b": 4.927, "c": 5.187, "alpha": 62.45, "beta": 89.3, "gamma": 62.32}, "sites": [["Ni", "2i", 0.1546, 0.1928, 0.4626], ["Ga", "2i", 0.3578, 0.7831, 0.0734], ["O", "2i", 0.049, 0.0075, 0.2537], ["O", "2i", 0.2529, 0.2919, 0.7481], ["O", "2i", 0.4294, 0.3167, 0.2421]], "relaxed_in": "r²SCAN+U (U = 2.4 eV on Ni)", "starting_structure": "a calculated one from the Alexandria database"}, "ground_state": {"method": "r²SCAN+U", "program": "our DFT code", "energy_above_hull_meV_per_atom": 113, "magnetic_order": "antiferromagnetic"}, "run_times": {"this_property": ["Our DFT code, r²SCAN+U single point with Bader charges (20 atoms, 224 k-points, spin-polarised): 42 s on 16 vCPUs (AMD EPYC)."]}}